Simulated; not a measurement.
{"title": "Si₂Cl₆(g) + H* → SiCl₃* + SiHCl₃(g), at a surface Si atom on H-covered Si(111)", "sort": "exchange with a surface group", "process": "epitaxy on Si from the vapour, or its doping, pretreatment or contamination", "equation": "Si₂Cl₆(g) + H* → SiCl₃* + SiHCl₃(g)", "surface": "H-covered Si(111): unreconstructed. Each dangling bond bears H. The site is a surface Si atom. In the equation, * marks a group on the surface.", "molecules": ["hexachlorodisilane"], "series": [{"series": "exchange with a surface group, as the reaction changes (crystal: Si; face: (111); cover of the other sites: H; at a surface Si atom)", "what_changes": "the reaction", "here": "Si₂Cl₆(g) + H* → SiCl₃* + SiHCl₃(g)"}, {"series": "exchange with a surface group, as the face changes (reaction: Si₂Cl₆(g) + H* → SiCl₃* + SiHCl₃(g); crystal: Si; cover of the other sites: H; at a surface Si atom)", "what_changes": "the face", "here": "(111)"}, {"series": "exchange with a surface group, as the crystal changes (reaction: Si₂Cl₆(g) + H* → SiCl₃* + SiHCl₃(g); face: (111); cover of the other sites: H)", "what_changes": "the crystal", "here": "Si, at a surface Si atom"}], "method": {"slab": "The slab has 8 atomic layers, and was built at the bulk's r²SCAN+rVV10 lattice constants. Its lowest two layers are held, as is the underside's ending of H. The top's reconstruction and cover were chosen, and weren't tested against others. For this record DFT relaxed all but the 27 held atoms of the slab's 90 (Si₇₂H₁₈), in a periodic cell of 11.53 by 11.53 Å at 120° (1.15 nm²) that is 32.5 Å high. Any DFT that went into making the slab beforehand, as for its lattice constants, was done in our DFT code, another plane-wave PAW code.", "dft": "Plane-wave PAW DFT in VASP 6.6.1, with a cutoff of 500 eV, a 2×2 mesh of k-points shifted from Γ by 0.5 and 0.5 of a step, Gaussian smearing of 0.02 eV and a dipole correction. Each gas is one molecule in a box, at the same cutoff. The PAW datasets are VASP's Cl_h, H_GW and Si, whose projectors are applied in real space on slabs. Structures were converged on r²SCAN+rVV10's own forces, to 0.03 eV/Å unless a doubt says otherwise, by our optimiser, in which a learned potential only chooses the next point. Each energy is then a single point from a fresh start, with its total moment held at a whole number. Where a closed shell on a slab had orbitals that polarise easily, or a narrow gap, a start with opposed moments was tried too, and a triplet if that won, if the gap was narrow or, in r²SCAN+rVV10, if one atom had filled and empty levels close together. A molecule with a small gap was tried at other total moments. Other methods began from r²SCAN+rVV10's moments, and on a slab kept an open shell's total. The lowest state is given, and that search can miss a lower one. The values in HSE06-D3(BJ), rev-vdW-DF2 and RPBE are such single points on r²SCAN+rVV10's structures, and not those methods' own minima or saddles. RPBE has no dispersion term, so can put a state that dispersion binds, as it does a large adsorbed molecule, far too high. Short launches in RPBE start each run, seed its spins, and print the charges of r²SCAN+rVV10's orbitals, which they then hold still. Their energies and forces, of which VASP can warn, aren't used.", "search": "Paths were searched with the potential PET-MAD (PET-MAD-S 1.6, learned from r²SCAN without spin), with D3(BJ) added. From 1 choice of reacting atoms it relaxed 295 poses with the bonds half made, tried to climb from 15 of them to saddles, and drove the bonds from 30 other starts, and found 8 paths, repeats included. 2 of the lowest paths were then tried in DFT. A path, or another reaction altogether, may exist.", "zero_point_terms": "They are harmonic, from the vibrations of 13 atoms at and around the reacting bonds, with all the others held. Each is for r²SCAN+rVV10's own states, and needn't suit a method whose value is between others. DFT's are from central differences of 0.03 Å, which soften the turning of an X–H, so that a free H₂'s or HF's reads up to about 200i cm⁻¹. "}, "known_errors": ["This sort of step hasn't been checked against measurements. Where 17 of our saddles' energies from the gas were set against experiments, mostly for small molecules on silicon and metals, r²SCAN+rVV10 was off by 0.38 eV on average (70% of their mean size), and too low in 16. On the same structures the error was 0.30 eV (55%) in rev-vdW-DF2, 0.28 eV (51%) in RPBE. These checks, and any counts of repeated searches, are from calculations in our DFT code, another code. On our DFT code's structures for 81 cases, VASP's barriers and energies differed from that code's by a mean 0.016 eV in r²SCAN+rVV10 (1.4% of their mean size), by 0.009 eV or less in HSE06-D3(BJ) and RPBE (under 1%), and by 0.031 eV in rev-vdW-DF2 (3%). In the 38 quickest of 64 cases that were repeated whole, r²SCAN+rVV10's values differed by a median 0.013 eV (1%). But three of those searches ended with another path or site, and had values up to fourfold, or 1.5 eV, apart.", "In 94 random steps of this kind, a second search with two to four times the tries found a path more than 0.1 eV lower, or one with no barrier, in 6, where barriers averaged 1.0 eV. Six slower ones hadn't ended, and neither search can find a mechanism that wasn't among its routes.", "In our DFT code, a finer k-mesh moved barriers and reaction energies by under 0.01 eV on average (under 1%), and by 0.17 eV at most.", "Energies are electronic ones, extrapolated to no smearing, with no zero-point, thermal or entropy terms and no spin–orbit coupling. They hold for this slab and coverage, and the slab's size wasn't varied for this case."], "reacting_bonds": {"where_the_product's_search_began": "the two bonds swap partners", "bonds_to_form": ["Si91–Si5", "Si92–H89"], "bonds_to_break": ["Si91–Si92", "Si5–H89"]}, "outcome": "No path for this step was found, so the barrier is unknown. One search ended thus: “It reacted in another way first.” The product is the lowest that a separate search with the potential found, relaxed by DFT.", "values": [{"quantity": "barrier", "definition": "No path was found.", "eV": null}, {"quantity": "adsorption energy", "definition": "The energy of the adsorbed complex less that of the reactants apart. It's negative where the gas binds, before it reacts. Only places near the reacting sites were searched.", "eV": {"r²SCAN+rVV10": -0.34, "HSE06-D3(BJ)": -0.54, "rev-vdW-DF2": -0.39, "RPBE": 0.31}, "agreement": "The slab's 3 methods with dispersion agree on the sign, and span 0.20 eV, or 59% of r²SCAN+rVV10's value. RPBE, without dispersion, has the opposite sign to r²SCAN+rVV10.", "zero_point_term_to_add_eV": {"r²SCAN+rVV10": 0.01}}, {"quantity": "reaction energy", "definition": "The energy of the products apart less that of the reactants apart. It's negative where the step releases energy.", "eV": {"r²SCAN+rVV10": -0.44, "HSE06-D3(BJ)": -0.63, "rev-vdW-DF2": -0.48, "RPBE": 0.08}, "agreement": "The slab's 3 methods with dispersion agree on the sign, and span 0.19 eV, or 43% of r²SCAN+rVV10's value. RPBE, without dispersion, has the opposite sign to r²SCAN+rVV10.", "zero_point_term_to_add_eV": {"r²SCAN+rVV10": 0.02}}], "notes": ["HSE06-D3(BJ)'s exact exchange is on VASP's coarser grid (PRECFOCK = Fast). "], "states": {"about": "All of these are r²SCAN+rVV10's, unless a key names another method. An atom's number is its place in the cell, and a bonded neighbour is any atom within about 1.3 times the sum of the covalent radii, which at a saddle can be a mere contact. Energies count from the surface before the step, with any arriving gas far away. Stiff vibrations are the harmonic ones above 1300 cm⁻¹, of the atoms around the reacting bonds alone. A slab's gap and edges are those of the whole thin slab at its k-points, surface states and underside included, so they aren't the material's own. Those points omit Γ, so they can overstate even the slab's gap, and serve only to compare states. Where a molecule has no bound empty level, its LUMO is a state of its box. The dipole is the whole cell's, and is positive where its positive end is on top. Bader's charges are left out where their basins were doubtful, and on a slab with covalent bonds between like atoms, where their signs can mislead. Hirshfeld's are on another scale, and are usually several times smaller. ", "in_order": [{"state": "the surface before the step", "is": "a minimum", "lengths_Å": {"Si5–H89": 1.5}, "stiff_vibrations_per_cm": [2143], "bonded_neighbours_Å": {"Si5": "H89 1.50, Si18 2.35, Si17 2.35, Si14 2.35", "H89": "Si5 1.50"}, "hirshfeld_charges_e": {"Si5": 0.06, "H89": -0.07}, "gap_eV": {"r²SCAN+rVV10": 1.26, "HSE06-D3(BJ)": 1.68}, "band_edges_from_the_vacuum_eV": {"r²SCAN+rVV10": {"highest_filled": -5.0, "lowest_empty": -3.74}, "HSE06-D3(BJ)": {"highest_filled": -5.24, "lowest_empty": -3.56}}, "dipole_e_Å": 0.0}, {"state": "the arriving gas", "is": "a molecule of Si₂Cl₆", "lengths_Å": {"Si91–Si92": 2.33}, "bonded_neighbours_Å": {"Si91": "Cl97 2.03, Cl96 2.03, Cl98 2.03, Si92 2.33", "Si92": "Cl93 2.03, Cl94 2.03, Cl95 2.03, Si91 2.33"}, "hirshfeld_charges_e": {"Si91": 0.26, "Si92": 0.26}, "homo_lumo_gap_eV": {"r²SCAN+rVV10": 6.09, "HSE06-D3(BJ)": 6.82}}, {"state": "the adsorbed complex", "is": "a minimum off the path, the lowest that was found with the gas whole, which may lie at another site", "energy_eV": -0.34, "lengths_Å": {"Si91–Si92": 2.36, "Cl95–H90": 2.89, "Cl97–H82": 2.89}, "stiff_vibrations_per_cm": [2141], "bonded_neighbours_Å": {"H82": "Si2 1.49", "H90": "Si1 1.49", "Si91": "Cl96 2.03, Cl97 2.03, Cl98 2.03, Si92 2.36", "Si92": "Cl93 2.03, Cl94 2.03, Cl95 2.03, Si91 2.36", "Cl95": "Si92 2.03", "Cl97": "Si91 2.03"}, "hirshfeld_charges_e": {"H82": -0.08, "H90": -0.08, "Si91": 0.27, "Si92": 0.27, "Cl95": -0.06, "Cl97": -0.06}, "gap_eV": {"r²SCAN+rVV10": 1.26, "HSE06-D3(BJ)": 1.68}, "dipole_e_Å": 0.0}, {"state": "the surface after the step", "is": "a minimum", "lengths_Å": {"Si91–Si5": 2.34}, "bonded_neighbours_Å": {"Si5": "Si91 2.34, Si14 2.35, Si18 2.35, Si17 2.36", "Si91": "Cl98 2.05, Cl96 2.05, Cl97 2.05, Si5 2.34"}, "hirshfeld_charges_e": {"Si5": -0.01, "Si91": 0.27}, "gap_eV": {"r²SCAN+rVV10": 1.27, "HSE06-D3(BJ)": 1.68}, "band_edges_from_the_vacuum_eV": {"r²SCAN+rVV10": {"highest_filled": -5.32, "lowest_empty": -4.05}, "HSE06-D3(BJ)": {"highest_filled": -5.58, "lowest_empty": -3.9}}, "dipole_e_Å": -0.2}, {"state": "the leaving gas", "is": "a molecule of SiHCl₃", "lengths_Å": {"Si92–H89": 1.47}, "stiff_vibrations_per_cm": [2300], "bonded_neighbours_Å": {"H89": "Si92 1.47", "Si92": "H89 1.47, Cl93 2.03, Cl95 2.03, Cl94 2.03"}, "hirshfeld_charges_e": {"H89": -0.06, "Si92": 0.35}, "homo_lumo_gap_eV": {"r²SCAN+rVV10": 7.49, "HSE06-D3(BJ)": 8.24}}]}, "structures": {"about": "Positions in Å of the reacting groups and the atoms that hold them, with the vacuum along +z. The slab is periodic in its plane, so two bonded atoms may be printed a cell apart. The minima and saddles are r²SCAN+rVV10's.", "the surface before the step": "Si5 1.92 5.55 17.65; Si14 1.92 3.33 16.89; Si17 0.00 6.65 16.89; Si18 3.84 6.66 16.89; H89 1.93 5.55 19.15", "the surface after the step": "Si5 1.93 5.54 17.67; Si14 1.93 3.31 16.92; Si17 -0.01 6.66 16.92; Si18 3.86 6.66 16.92; Si91 1.93 5.54 20.01; Cl96 1.94 7.43 20.78; Cl97 0.29 4.59 20.78; Cl98 3.58 4.58 20.77"}, "run_times": ["relaxations with the learned potential PET-MAD and D3(BJ) (90 atoms): 23 s on 8 vCPUs (AMD EPYC).", "search for the step's paths with the learned potential PET-MAD and D3(BJ), 2 runs (98 atoms): 4,048 to 4,728 s each on 16 vCPUs (AMD EPYC, Intel Xeon).", "r²SCAN+rVV10 relaxation in VASP, with the learned potential PET-MAD choosing the steps, 7 runs (90 to 98 atoms): 257 to 1,020 s each on 32 vCPUs (AMD EPYC, Intel Xeon).", "r²SCAN+rVV10 single point in VASP, after a rough start in RPBE, 7 runs (90 to 98 atoms): 286 to 617 s each on 32 vCPUs (AMD EPYC, Intel Xeon).", "r²SCAN+rVV10 relaxation of a molecule in VASP, with the learned potential PET-MAD choosing the steps, 2 runs (5 to 8 atoms): 124 to 503 s each on 8 vCPUs (AMD EPYC, Intel Xeon).", "r²SCAN+rVV10 single point of a molecule in VASP, after a rough start in RPBE, 2 runs (5 to 8 atoms): 126 to 151 s each on 8 vCPUs (AMD EPYC).", "r²SCAN+rVV10 search for saddles and their ends in VASP, with the learned potential PET-MAD choosing the steps, 2 runs (98 atoms): 16,146 to 30,896 s each on 32 vCPUs (AMD EPYC).", "search for the lowest product with the learned potential PET-MAD and D3(BJ) (98 atoms): 119 s on 16 vCPUs (Intel Xeon).", "rev-vdW-DF2 single point of a molecule in VASP, after a rough start in RPBE, 2 runs (5 to 8 atoms): 61 to 70 s each on 8 vCPUs (AMD EPYC).", "RPBE single point of a molecule in VASP, after a rough start in RPBE, 2 runs (5 to 8 atoms): 22 to 37 s each on 8 vCPUs (AMD EPYC, Intel Xeon).", "HSE06-D3(BJ) single point of a molecule in VASP, after a rough start in RPBE, 2 runs (5 to 8 atoms): 32 to 34 s each on 8 vCPUs (AMD EPYC).", "rev-vdW-DF2 single point in VASP, after a rough start in RPBE, 6 runs (90 to 98 atoms): 268 to 509 s each on 16 vCPUs (AMD EPYC, Intel Xeon).", "RPBE single point in VASP, after a rough start in RPBE, 6 runs (90 to 98 atoms): 255 to 395 s each on 16 vCPUs (AMD EPYC, Intel Xeon).", "HSE06-D3(BJ) single point in VASP, after a rough start in RPBE, 6 runs (90 to 98 atoms): 818 to 2,748 s each on 32 vCPUs (AMD EPYC, Intel Xeon).", "r²SCAN+rVV10 force constants by finite differences in VASP, 6 runs (90 to 98 atoms): 3,801 to 12,370 s each on 32 vCPUs (AMD EPYC, Intel Xeon).", "r²SCAN+rVV10 force constants by finite differences in VASP, 2 runs (5 to 8 atoms): 1,240 to 1,867 s each on 8 vCPUs (AMD EPYC)."]}